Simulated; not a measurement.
{"formula": "Sc4CuAl", "space_group": "Cm", "property": "electric field gradients and quadrupole couplings", "method": {"name": "r²SCAN", "program": "dft", "known_error": "In our tests on 74 crystals, none a known magnet or with a U, 83 quadrupole couplings lay typically 10% from the measured ones, but small ones can be far off, and in four salts with nearly degenerate d orbitals Fe's Mössbauer splittings were mostly 1.6 to 3 times too large."}, "notes": ["The gradients are for atoms at rest. Vzz is the tensor's principal value of largest size. A coupling is the size of eQVzz/h, for the isotope's tabulated quadrupole moment Q (Stone, IAEA, INDC(NDS)-0833, 2021). A site's number counts its element's sites in the structure's order.", "The gradients are those of the magnetic state, whose order, uneven filling of the orbitals or slight distortion can give a site a gradient or an asymmetry that the structure's symmetry forbids. Where it makes a site's atoms differ, the largest is given. An NQR line leaves out the hyperfine field of that order, which would split it.", "The remaining notes are on the crystal's structure and ground state.", "r²SCAN can give a metal moments that are too large, or that the real one lacks, and can choose the wrong order."], "caution": "Some of these results are doubtful; see the notes after them.", "structure": {"cell": {"a": 11.227, "b": 3.374, "c": 7.976, "beta": 123.27}, "sites": [["Sc", "2a", 0, 0, 0], ["Sc", "2a", 0.1857, 0, 0.7158], ["Sc", "2a", 0.4109, 0, 0.2682], ["Sc", "2a", 0.7261, 0, 0.3936], ["Cu", "2a", 0.7018, 0, 0.0043], ["Al", "2a", 0.4541, 0, 0.673]], "relaxed_in": "r²SCAN", "starting_structure": "a calculated one from the Alexandria database"}, "values": {"sites": {"Sc1": {"Vzz_1e21_V_per_m2": 1.14, "asymmetry": 0.54, "isotope": "45Sc", "quadrupole_coupling_size_MHz": 6.07, "highest_NQR_line_MHz": 1.26}, "Sc2": {"Vzz_1e21_V_per_m2": 0.95, "asymmetry": 0.44, "isotope": "45Sc", "quadrupole_coupling_size_MHz": 5.06, "highest_NQR_line_MHz": 1.06}, "Sc3": {"Vzz_1e21_V_per_m2": -0.74, "asymmetry": 0.2, "isotope": "45Sc", "quadrupole_coupling_size_MHz": 3.93, "highest_NQR_line_MHz": 0.838}, "Sc4": {"Vzz_1e21_V_per_m2": 1.67, "asymmetry": 0.71, "isotope": "45Sc", "quadrupole_coupling_size_MHz": 8.86, "highest_NQR_line_MHz": 1.8}, "Cu": {"Vzz_1e21_V_per_m2": 5.07, "asymmetry": 0.27, "Vzz_axis": "along b", "isotope": "63Cu", "quadrupole_coupling_size_MHz": 27.0, "highest_NQR_line_MHz": 13.6}, "Al": {"Vzz_1e21_V_per_m2": 2.68, "asymmetry": 0.71, "isotope": "27Al", "quadrupole_coupling_size_MHz": 9.5, "highest_NQR_line_MHz": 2.63}}}, "ground_state": {"method": "r²SCAN", "program": "dft", "energy_above_hull_meV_per_atom": 76, "magnetic_order": "ferromagnetic", "kind_of_order_is_decided_in_this_method": false}, "notes_on_the_results": {"notes": ["By Löwdin's projections, Cu's d orbitals hold 9.66 electrons, and dxy + dx²−y² − (dxz + dyz)/2 − dz² is −0.02, with z along the axis of Vzz. These counts move charge from anions to cations, so they compare only between sites with like neighbours, and to about 0.03 electron. A positive imbalance makes Vzz more positive, but uneven p orbitals, which aren't counted, often outweigh it.", "At Sc1, Sc2, Sc3, Sc4 and Al, a coarser mesh of k-points may change the gradient by up to a quarter, or by 0.04 × 10²¹ V/m² where it is small.", "The remaining notes are on the crystal's structure and ground state.", "The magnetic order is undecided, since the lowest states are too close to rank with confidence."]}, "run_times": {"this_property": ["r²SCAN single point with electric field gradients, 2 runs (6 atoms, spin-polarised): 2.0 min (1,440 k-points) and 3.7 min (3,267 k-points) on 16 vCPUs (AMD EPYC).", "r²SCAN single point (6 atoms, 810 k-points, spin-polarised): 70 s on 16 vCPUs (AMD EPYC).", "Together these used 1.8 vCPU-hours."]}}